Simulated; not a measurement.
{"series": "Responses to fields and strains: HfO2 with 2n Y on cation sites and n anion vacancies, in a cell of 32 formula units, as a (001) film at 0% strain", "what_changes": "the number n", "about": "These values are gathered from the members' own records, and the series may have further members that aren't given here. A pair of members is compared in the methods that have both. The methods disagree on it if two put it in opposite orders, each by more than any stated margin, and it's otherwise too close to tell if one is within that margin. Signs are counted likewise. A percentage is null where the mean size is within the margin. Agreement between methods doesn't show that they're right.", "quantities": [{"quantity": "the polar phase's static permittivity normal to the film", "methods_and_checks": ["DFT, for one domain at 0 K, from structures that the learned potential PET-MAD proposed. Each functional has its own relaxations. Against measurements, the static permittivity of stress-free cells in r²SCAN+rVV10 had errors of −31 to +145% (8 values) in HfO2 and its alloys and −11 to +27% (6 values) in ZrO2 and its alloys."], "agreement": {"margin": 0.2, "all methods": {"on_each_pair's_order": {"agree": 3, "disagree": 0}}, "r²SCAN against r²SCAN+rVV10": {"on_each_pair's_order": {"agree": 3, "disagree": 0}, "mean_difference": 0.4, "mean_absolute_difference_as_percent_of_the_mean_size": 2.4}, "PBEsol against r²SCAN+rVV10": {"on_each_pair's_order": {"agree": 3, "disagree": 0}, "mean_difference": 1.17, "mean_absolute_difference_as_percent_of_the_mean_size": 5.2}, "LDA against r²SCAN+rVV10": {"on_each_pair's_order": {"agree": 3, "disagree": 0}, "mean_difference": 0.0667, "mean_absolute_difference_as_percent_of_the_mean_size": 2.4}}}, {"quantity": "the polar phase's e33, in C/m²", "methods_and_checks": ["DFT, for one domain at 0 K, from structures that the learned potential PET-MAD proposed. Each functional has its own relaxations. Signs are for an axis along the polarisation, as counted from the fluorite structure. This quantity wasn't checked against measurements in HfO2 or ZrO2."]}, {"quantity": "the polar phase's d33 with its plane clamped, in pm/V", "methods_and_checks": ["DFT, for one domain at 0 K, from structures that the learned potential PET-MAD proposed. Each functional has its own relaxations. Signs are for an axis along the polarisation, as counted from the fluorite structure. This quantity wasn't checked against measurements in HfO2 or ZrO2."]}, {"quantity": "the tetragonal phase's static permittivity normal to the film, with its fourfold axis in the film's plane"}, {"quantity": "the monoclinic phase's static permittivity normal to the film, with its long axis (when stress-free) along the film's normal and its twofold axis in the film's plane", "methods_and_checks": ["DFT, for one domain at 0 K, from structures that the learned potential PET-MAD proposed. Each functional has its own relaxations. Against measurements, the static permittivity of stress-free cells in r²SCAN+rVV10 had errors of −31 to +145% (8 values) in HfO2 and its alloys and −11 to +27% (6 values) in ZrO2 and its alloys."], "agreement": {"margin": 0.2, "all methods": {"on_each_pair's_order": {"agree": 1, "disagree": 0, "too_close_to_tell": 2}}, "r²SCAN against r²SCAN+rVV10": {"on_each_pair's_order": {"agree": 1, "disagree": 0, "too_close_to_tell": 2}, "mean_difference": 0.433, "mean_absolute_difference_as_percent_of_the_mean_size": 2.9}, "PBEsol against r²SCAN+rVV10": {"on_each_pair's_order": {"agree": 1, "disagree": 0, "too_close_to_tell": 2}, "mean_difference": 0.7, "mean_absolute_difference_as_percent_of_the_mean_size": 4.8}, "LDA against r²SCAN+rVV10": {"on_each_pair's_order": {"agree": 1, "disagree": 0, "too_close_to_tell": 2}, "mean_difference": -0.0333, "mean_absolute_difference_as_percent_of_the_mean_size": 0.2}}}]}